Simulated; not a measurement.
{"formula": "Ca2AuZn3", "space_group": "Cm", "property": "relaxed structure and formation energy", "method": {"name": "r²SCAN", "program": "dft", "known_error": "On alloys and other crystals with few anions or none in our tests, it missed measured formation enthalpies by 0.05 eV per atom and volumes by 1.5% on average. Its competing phases and elements may have used any of our builds. Put on one zero, their energies agreed within 0.13 meV per atom in nine of ten, but about one magnetic run in fifty ended in another state."}, "notes": ["A learned potential took the relaxation's first steps, and DFT finished it. No distortion of lower symmetry was looked for, except any that an order of spins or orbitals brings, so the crystal may be unstable against one.", "The values with spin–orbit coupling rest on a further run, with no atom moved. All the others leave it out.", "The hull is built from a list of measured and predicted phases of these elements, in the same method. Most of those were relaxed by a learned potential and then loosely by DFT, which in a few left the potential's cell as it was.", "In our tests the cohesive energies of 22 transition metals missed by 0.4 eV per atom on average, and a compound carries its elements' errors in proportion.", "The states at the Fermi level are averaged over about 0.1 eV.", "A label such as Ca1 counts that element's sites, in the structure's order.", "The formation energy is relative to fcc Ca, fcc Au and hcp Zn.", "Our list of phases has no other structure of this formula, so none was compared."], "values": {"formation_energy_eV_per_atom": -0.479, "energy_above_hull_meV_per_atom": 10, "cohesive_energy_eV_per_atom": 2.48, "band_gap_eV": 0.0, "states_at_fermi_level_per_eV_per_atom": 0.55, "unenhanced_sommerfeld_coefficient_mJ_per_K2_per_mol_of_atoms": 1.31, "density_g_per_cm3": 6.27, "volume_Å3_per_atom": 20.88, "magnetic_order": "none", "formation_energy_with_spin_orbit_eV_per_atom": -0.488, "band_gap_with_spin_orbit_eV": 0.0, "states_at_fermi_level_with_spin_orbit_per_eV_per_atom": 0.53, "dimensions_of_bonding": 3, "is_polar": true, "nearest_neighbours_Å": {"Zn–Zn": 2.59, "Au–Zn": 2.65, "Ca–Au": 3.08, "Ca–Zn": 3.11}, "neighbours": {"Ca1": "9 Zn at 3.11 to 3.35 Å, 3 Au (2 at 3.27 and 1 at 3.30 Å) and 4 Ca (1 at 3.69, 2 at 3.77 and 1 at 3.78 Å)", "Ca2": "3 Au (1 at 3.08 and 2 at 3.12 Å), 9 Zn at 3.13 to 3.36 Å and 4 Ca (1 at 3.69, 2 at 3.77 and 1 at 3.78 Å)", "Au": "4 Zn (3 at 2.65 and 1 at 2.80 Å) and 6 Ca at 3.08 to 3.30 Å", "Zn1": "3 Zn (2 at 2.59 and 1 at 2.61 Å), 1 Au at 2.80 Å and 6 Ca at 3.13 to 3.35 Å", "Zn2": "2 Zn at 2.61 and 2.72 Å, 2 Au at 2.65 Å and 6 Ca at 3.11 to 3.33 Å", "Zn3": "3 Zn (2 at 2.59 and 1 at 2.72 Å), 1 Au at 2.65 Å and 6 Ca (3 at 3.11, 1 at 3.20 and 2 at 3.36 Å)"}, "lowest_mixture_of_other_formulas": [{"formula": "CaZn2", "space_group": "Imma", "share_of_atoms": 0.5, "formation_energy_eV_per_atom": -0.318, "structure_is_from": "the Materials Project"}, {"formula": "CaAuZn", "space_group": "Pnma", "share_of_atoms": 0.5, "formation_energy_eV_per_atom": -0.66, "structure_is_by_analogy": true}], "energy_above_that_mixture_meV_per_atom": 10}, "structure": {"cell": {"a": 10.437, "b": 4.544, "c": 7.311, "beta": 133.73}, "sites": [["Ca", "2a", 0, 0, 0], ["Ca", "2a", 0.1019, 0, 0.6066], ["Au", "2a", 0.3893, 0, 0.5903], ["Zn", "2a", 0.385, 0, 0.2025], ["Zn", "2a", 0.7098, 0, 0.3994], ["Zn", "2a", 0.7211, 0, 0.0388]], "relaxed_in": "r²SCAN", "before_relaxation": {"source": "a calculated one from the Open Quantum Materials Database", "space_group": "Cm", "cell": {"a": 10.59, "b": 4.562, "c": 7.244, "beta": 132.67}, "sites": [["Ca", "2a", 0, 0, 0], ["Ca", "2a", 0.0938, 0, 0.5986], ["Au", "2a", 0.3853, 0, 0.5934], ["Zn", "2a", 0.3809, 0, 0.1911], ["Zn", "2a", 0.7057, 0, 0.4018], ["Zn", "2a", 0.7172, 0, 0.0271]]}}, "notes_on_the_results": {"notes": ["The relaxed crystal is itself among the listed phases, one from OQMD.", "No lower state came from starting with parallel spins."]}, "run_times": {"relaxation_and_ground_state": ["The learned potential PET-MAD, first guess at the structure, which DFT may not use (6 atoms): 9 s on 4 vCPUs (Intel Xeon).", "r²SCAN single point, 5 runs (6 atoms): from 8 s (256 k-points, light settings) to 23 s (768 k-points) on 4 vCPUs (AMD EPYC), summing to 71 s.", "r²SCAN relaxation, 2 runs (6 atoms, 4 steps): 10 s (320 k-points) and 19 s (768 k-points) on 16 vCPUs (AMD EPYC).", "r²SCAN single point with band energies (6 atoms, 360 k-points, bands at 505 k-points): 19 s on 16 vCPUs (AMD EPYC).", "r²SCAN single point with density of states (6 atoms, 196 k-points, 1,568-point k-mesh for the density of states): 9 s on 16 vCPUs (AMD EPYC).", "r²SCAN+SOC single point with density of states (6 atoms, 196 k-points, 1,568-point k-mesh for the density of states): 42 s on 16 vCPUs (AMD EPYC).", "Together these used 32 vCPU-minutes."]}}